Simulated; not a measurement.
{"formula": "Cs2BiCu3F12", "space_group": "R-3m", "property": "orbital make-up of the electronic states", "method": {"name": "r²SCAN+U (U = 3 eV on Cu), with Löwdin's projections of the states", "program": "our DFT code", "known_error": "In our tests on eleven compounds of Cr to Ni, VASP's U, which acts on other orbitals than our DFT code's, gave the d states 1 to 9 points more of the valence edge, in one made the lowest empty state another band's, and moved the d states' centre up by up to 0.4 eV and the anion's p down by up to 0.6 in the five where those were compared, while another choice of orbitals often changes a share by 10 to 60% of itself."}, "notes": ["Our DFT code projects the states on free atoms' orbitals, made orthogonal by Löwdin's method, and our own script averages over energy, so counts and shares are approximate.", "A shell's centre is the mean energy of the middle 80% of its filled states, over all its element's atoms, and its marks are the means around their 10% and 90% points. Its count includes its share of the bonds, so a formally empty shell has one too.", "What a shell has below the lowest energy that is counted, as in the 2s bands of N, O and F, is left out, so its count can be short.", "Energies are from the valence-band top, and states are counted down to −12 eV, or −17 for Cs 5p and Bi 6s. A shell may have gaps between its marks, so its centre is a mean and needn't be a level. Weight in a distant band can pull a mark far out, and the centre too.", "The U lowers the filled states of the shell that it acts on and raises the empty ones, so these figures depend on its size.", "The shares of the highest filled and the lowest empty state are means over any states that are degenerate with them. Those within 0.3 eV can differ, since a flatter band nearby can outweigh that state.", "The rest of the states lies in shells that aren't named, such as most elements' outer s, or in no orbital, as between the atoms. Most metals' empty p shells aren't projected on, so their neighbours' counts and shares take in part of that weight.", "The empty d shell of Cs isn't projected on, so the other atoms' shares take in part of that weight.", "These states are calculated without spin–orbit coupling, which would split Bi 6p and Cs 5p.", "The remaining notes are on the crystal's structure and ground state.", "In our tests on five chlorides and bromides, the gap in r²SCAN with a U was up to 1.5 eV too narrow. We have tested no fluoride, whose gap may be several eV too narrow.", "r²SCAN+U can choose the wrong magnetic order, or give one to a crystal that really has none.", "Where Cu is beyond divalent, the gap and the moments can be false: r²SCAN with a U gave both to LaCuO₃, whose films are paramagnetic metals (Wang et al., arXiv:2504.07369, 2025)."], "caution": "The crystal's structure or ground state is in some doubt; see the notes after the results.", "structure": {"cell": {"a": 7.213, "c": 20.475}, "sites": [["Cs", "6c", 0, 0, 0.3982], ["Bi", "3a", 0, 0, 0], ["Cu", "9d", 0.5, 0, 0.5], ["F", "18h", 0.1295, 0.8705, 0.1757], ["F", "18h", 0.1451, 0.8549, 0.9438]], "relaxed_in": "r²SCAN+U (U = 3 eV on Cu)", "starting_structure": "a calculated one from the Alexandria database"}, "values": {"filled_shells": {"Cs 5p": {"electrons_per_atom": 6.0, "centre_eV": -6.37, "lower_mark_eV": -6.6, "upper_mark_eV": -5.7}, "Bi 6s": {"electrons_per_atom": 1.5, "centre_eV": -8.14, "lower_mark_eV": -9.9, "upper_mark_eV": -0.1}, "Bi 6p": {"electrons_per_atom": 0.9, "centre_eV": -4.98, "lower_mark_eV": -5.6, "upper_mark_eV": -3.5}, "Cu 3d": {"electrons_per_atom": 9.1, "centre_eV": -3.18, "lower_mark_eV": -5.6, "upper_mark_eV": -1.2}, "F 2p": {"electrons_per_atom": 5.7, "centre_eV": -3.42, "lower_mark_eV": -5.5, "upper_mark_eV": -1.8}}, "shares_within_0.3_eV_of_the_valence_band_top_percent": {"F 2p": 61, "Bi 6s": 28, "Cu 3d": 8, "the rest": 3}, "shares_within_0.3_eV_of_the_conduction_band_bottom_percent": {"F 2p": 62, "Bi 6s": 29, "Cu 3d": 6, "the rest": 4}, "shares_of_the_highest_filled_state_percent": {"F 2p": 61, "Bi 6s": 28, "Cu 3d": 9, "the rest": 2}, "shares_of_the_lowest_empty_state_percent": {"F 2p": 63, "Bi 6s": 29, "Cu 3d": 4, "the rest": 5}}, "ground_state": {"method": "r²SCAN+U", "program": "our DFT code", "energy_above_hull_meV_per_atom": 23, "magnetic_order": "antiferromagnetic", "kind_of_order_is_decided_in_this_method": false}, "notes_on_the_results": {"notes": ["The highest energy at which Cs 5p holds most of the states is −6.15 eV, with no empty range between that and the next filled states.", "The remaining notes are on the crystal's structure and ground state.", "The magnetic order is undecided, since the lowest states are too close to rank with confidence.", "The gap depends on the order: in r²SCAN+U and on the same k-points, another state, with a net moment of 2.0 μB per formula unit, has a gap that is 0.13 eV narrower.", "In its magnetic order, a distortion shifts atoms by up to 0.03 Å, which is averaged out in the structure that is given.", "The electrons with a U may settle in several states, and this is the lowest that a search found in this cell.", "The ground state's band edges weren't searched for again with spin–orbit coupling, so its gap with that may be too wide."]}, "run_times": {"this_property": ["Our DFT code, r²SCAN+U single point with density of states (36 atoms, 48 k-points, 336-point k-mesh for the density of states, spin-polarised): 5.7 min on 16 vCPUs (Intel Xeon)."]}}